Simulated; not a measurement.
{"formula": "LaSiP3", "space_group": "P2_1/c", "property": "point defect", "of": {"defect": "C on P's site", "site": ["P", "4e", 0.1601, 0.058, 0.4555]}, "method": {"name": "HSE06 supercell at one k-point, with the atoms held where r²SCAN left them after a search in PBEsol, and corrected for its size", "program": "VASP 6.6.1, with our DFT code for the band gap and the permittivities, and pydefect 0.10.1 for the correction"}, "notes": ["Only the nearest neighbours are listed, so longer bonds may be left out."], "caution": "Some of these results are doubtful; see the notes after them.", "values": {"host_band_gap_eV": 1.27, "stable_charges": [1, 0, -1], "transition_levels": [{"charges": "+1/0", "above_valence_band_eV": 0.05, "below_conduction_band_eV": 1.22}, {"charges": "0/-1", "above_valence_band_eV": 0.59, "below_conduction_band_eV": 0.69}]}, "structure": {"cell": {"a": 4.359, "b": 12.88, "c": 7.904, "beta": 93.62}, "sites": [["La", "4e", 0.1724, 0.1876, 0.0402], ["Si", "4e", 0.4724, 0.5542, 0.82], ["P", "4e", 0.1601, 0.058, 0.4555], ["P", "4e", 0.3213, 0.7099, 0.7429], ["P", "4e", 0.3321, 0.526, 0.3986]], "relaxed_in": "r²SCAN", "starting_structure": "a calculated one from the Open Quantum Materials Database"}, "ground_state": {"method": "r²SCAN", "program": "our DFT code", "energy_above_hull_meV_per_atom": 5, "magnetic_order": "none"}, "notes_on_the_results": {"notes": ["Charges from +1 to −1 were calculated, in a supercell of 80 atoms whose images lie 11.4 Å apart. There, at one mean-value k-point, away from Γ, VASP relaxed eleven defect structures with PBEsol, and then, with r²SCAN, the best at each charge that the defect held. A relaxation stops, often at its first step in the second functional, once it is predicted to gain under 4 meV more in the first or 8 meV in the second, and that gain is counted. One that runs out of steps may have up to 50 meV left. The size correction (after Kumagai and Oba) uses a static permittivity of 17.0 to 19.3 by axis. Of three sites it is on the one that is lowest at a charge of −1, by 0.45 and 1.43 eV in PBEsol. Its other charges were started only there, and on another site its levels may differ.", "VASP then ran HSE06 on four of the defect's structures and on the perfect cell, with the atoms held. Those are the states that were stable in r²SCAN or might become so, and the hybrid hasn't tested any other charge. The valence-band top is the perfect cell's highest level, moved by r²SCAN's step from its k-point to the true top, and the gap of 1.3 eV is HSE06's by our DFT code.", "As the Fermi level rises through the gap, the defect's charge goes from +1 to 0, then −1. (+1/0) lies 0.05 eV above the valence-band top and 1.22 eV below the conduction-band bottom. (0/−1) lies 0.59 eV above the valence-band top and 0.69 eV below the conduction-band bottom.", "Counting from the valence-band top, the study from r²SCAN's energies, in the same gap, has (+1/0) at 0.21 eV; (0/−1) at 0.66 eV. Not all of that study's levels are settled.", "At a charge of −1, it has 1 P at 1.80 Å and 2 Si at 1.86 Å, where P had 1 P at 2.19 Å and 2 Si at 2.31 Å, and lies 0.6 Å off the site. At a charge of 0, with one unpaired electron and 49% of the atoms' spin on one C, it has 1 P at 1.75 Å and 2 Si at 1.87 Å, where P had 1 P at 2.19 Å and 2 Si at 2.31 Å, and lies 0.7 Å off the site. At a charge of +1, it has 1 P at 1.72 Å and 2 Si at 1.89 Å, where P had 1 P at 2.19 Å and 2 Si at 2.31 Å, and lies 0.7 Å off the site.", "At a charge of +1, HSE06 leaves a force of 0.7 eV/Å, net of any in the perfect cell, on an atom, so that state might gain up to some tenths of an eV by relaxing.", "Much of the conduction-band bottom lies on La, whose 4f levels r²SCAN misplaces, so the defect's levels are less sure than usual.", "The level (+1/0) lies so near the valence-band top that the charge +1 may not be stable.", "The remaining notes are on the crystal's structure and ground state.", "The crystal lies 5 meV per atom above another structure of this formula, one from the Materials Project in space group Pna2_1.", "At its size, the gap in r²SCAN is typically 20 to 40% too narrow, by our tests, and can be under half the real one."], "on_the_method": {"known_error": "Only two deep acceptors' levels were checked, which were 0.06 and 0.13 eV deeper than measured."}}, "run_times": {"this_property": ["Our DFT code, r²SCAN single point (20 atoms, 24 k-points): 12 s on 4 vCPUs (AMD EPYC).", "Our DFT code, HSE06 single point with band energies (20 atoms, 54 k-points, bands at 5 k-points): 4.9 min on 32 vCPUs (AMD EPYC).", "Our DFT code, r²SCAN single point with band energies (20 atoms, 48 k-points, bands at 4 k-points): 16 s on 4 vCPUs (AMD EPYC).", "Our DFT code, r²SCAN DFPT Γ-point phonons, permittivity and Born charges with their ground state (20 atoms, 56 k-points, further k-points of its own for the field's response): 2.0 min on 16 vCPUs (AMD EPYC).", "pydefect, finite-size charge corrections, 32 runs: 2 to 6 s each on 4 vCPUs, summing to 2.0 min.", "Its runs, timed or not, include those on the perfect crystal, and the semilocal search for the defect's structures."]}}